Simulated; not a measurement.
{"formula": "Zr5Pb3Si", "space_group": "P6_3/mcm", "property": "orbital make-up of the electronic states", "method": {"name": "r²SCAN, with Löwdin's projections of the states", "program": "our DFT code", "known_error": "In our tests on 61 crystals, our DFT code and VASP agreed within 0.05 eV on a centre and 1 point on a share nine times in ten, but another choice of orbitals often changes a share by 10 to 60% of itself, and typically moves a centre by 0.1 eV, or by 0.3 for an early metal's d and 0.7 for a metal's p."}, "notes": ["Our DFT code projects the states on free atoms' orbitals, made orthogonal by Löwdin's method, and our own script averages over energy, so counts and shares are approximate.", "A shell's centre is the mean energy of the middle 80% of its filled states, over all its element's atoms, and its marks are the means around their 10% and 90% points. Its count includes its share of the bonds, so a formally empty shell has one too.", "Energies are from the Fermi level, and states are counted down to −17 eV. A shell may have gaps between its marks, so its centre is a mean and needn't be a level. Weight in a distant band can pull a mark far out, and the centre too.", "Densities of states are of both spins, and are converged to about 5%, except beside narrow peaks and in dips. Those at the Fermi level are averaged over about 0.1 eV, so beside a steep edge they take in its tail.", "The rest of the states lies in shells that aren't named, such as most elements' outer s, or in no orbital, as between the atoms. Most metals' empty p shells aren't projected on, so their neighbours' counts and shares take in part of that weight.", "These states are calculated without spin–orbit coupling, which would split Pb 6p."], "structure": {"cell": {"a": 8.78, "c": 5.939}, "sites": [["Zr", "4d", "1/3", "2/3", 0], ["Zr", "6g", 0.2543, 0, 0.25], ["Pb", "6g", 0.6054, 0, 0.25], ["Si", "2b", 0, 0, 0]], "relaxed_in": "r²SCAN", "starting_structure": "a calculated one from the Materials Project"}, "values": {"filled_shells": {"Zr 4d": {"electrons_per_atom": 3.1, "centre_eV": -1.76, "lower_mark_eV": -5.5, "upper_mark_eV": -0.3}, "Pb 6s": {"electrons_per_atom": 1.4, "centre_eV": -9.14, "lower_mark_eV": -10.1, "upper_mark_eV": -6.7}, "Pb 6p": {"electrons_per_atom": 2.9, "centre_eV": -2.58, "lower_mark_eV": -4.7, "upper_mark_eV": -1.0}, "Si 3p": {"electrons_per_atom": 2.8, "centre_eV": -3.03, "lower_mark_eV": -5.6, "upper_mark_eV": -1.2}}, "states_at_the_fermi_level_per_eV_per_atom": 0.58, "mean_states_per_eV_per_atom_in_ranges_from_the_fermi_level": {"−1.5 to 0 eV": 0.74, "−0.3 to 0 eV": 0.75, "0 to 0.3 eV": 0.43, "0 to 1.5 eV": 0.48}, "shares_at_the_fermi_level_percent": {"Zr 4d": 84, "Pb 6p": 7, "Si 3p": 4, "Pb 6s": 1, "the rest": 5}, "states_at_the_fermi_level_per_eV_per_atom_of_its_element": {"Zr 4d": 0.88, "Pb 6s": 0.01, "Pb 6p": 0.12, "Si 3p": 0.2}}, "ground_state": {"method": "r²SCAN", "program": "our DFT code", "energy_above_hull_meV_per_atom": 0, "magnetic_order": "none"}, "notes_on_the_results": {"notes": ["Within 1.5 eV of the Fermi level the density of states, per eV and atom and averaged over about 0.1 eV, is highest (0.96) at −1.10 eV. Within 1.5 eV of the Fermi level it is lowest (0.33) at +0.25 eV."]}, "run_times": {"this_property": ["Our DFT code, r²SCAN single point with density of states (18 atoms, 150 k-points, 891-point k-mesh for the density of states): 36 s on 16 vCPUs (AMD EPYC)."]}}